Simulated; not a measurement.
{"material": "amorphous Ta₀.₇La₀.₃O₂.₂ on 4H-SiC", "family": "amorphous insulators on GaN and silicon carbide", "design": {"channel": "4H-SiC", "host": "Ta", "guest": "La", "share": 0.3, "nitrogen": 0}, "what": "one periodic stack of amorphous Ta₀.₇La₀.₃O₂.₂ and 4H-SiC(0001), with two interfaces", "formula": "La9Ta21C120H24O78Si120", "method": "Quenched from the melt with the learned potential PET-MAD, and partly relaxed in r²SCAN with the channel's inner planes held. The barriers use this stack's line-up, HSE06 edges for the channel, and dielectric-dependent PBE0 edges for the vibrating glass. The channel is two mirrored halves, whose backs are capped with hydrogen and face each other across a gap.", "check_against_measurements": {"summary": "Barriers for holes were compared with 18 photoemission values from three groups, mostly of simple oxides on GaN. A change of insulator within one group's values was 0.63 eV off, against 1.03 eV for predicting no change, but among the metal oxides alone it was hardly better than predicting no change. Barriers for electrons failed the same check (1.6 eV off, no better than no change), and oxynitrides, the interface's own dipole and the other properties are unchecked.", "properties": {"barrier for holes": {"bar": "missed, with an error in a change of 0.63 eV, where 0.5 was allowed and predicting no change gives 1.03", "least_change_taken_as_resolved": "0.65 eV"}}, "failed": {"barrier for electrons": "an error in a change of 1.63 eV, against a bar of 0.50 and 1.60 for predicting no change"}}, "caveats": ["The hybrid's gaps of these glasses can miss those of real films by about 2 eV either way. Silica's is 9.9 eV against a measured 8.9 (Afanas'ev and Stesmans, 2000), and MgO's barriers on GaN are 2.3 eV for holes and 0.1 for electrons, against a measured 1.2 and 2.8 (Supardan and colleagues, 2019)."], "caution": "Some of these results are doubtful; see the notes after them.", "quench_ps": 13.8, "barriers_ev": {"electrons": 0.44, "holes": 2.146}, "r2scan_gap_at_one_k_point_ev": 2.499, "largest_force_left_ev_angstrom": 0.644, "structure_from_learned_potential": {"lattice_angstrom": [[9.228, 5.328, 0.0], [-9.228, 5.328, 0.0], [0.0, 0.0, 45.803]], "sites_fractional": [["Si", 0.9996, 0.5011, 0.5963], ["Si", 0.1637, 0.8328, 0.5974], ["Si", 0.0016, 0.0041, 0.5988], ["Si", 0.1643, 0.3345, 0.5982], ["Si", 0.3326, 0.6717, 0.5975], ["Si", 0.3323, 0.1676, 0.5994], ["Si", 0.5009, 0.5034, 0.6008], ["Si", 0.6658, 0.8332, 0.5956], ["Si", 0.502, 0.0005, 0.5999], ["Si", 0.6707, 0.3395, 0.5996], ["Si", 0.8341, 0.6655, 0.5983], ["Si", 0.8351, 0.1713, 0.5981], ["C", 0.1656, 0.6677, 0.5833], ["C", 0.3344, 0.0013, 0.5859], ["C", 0.1681, 0.1696, 0.5845], ["C", 0.3339, 0.5026, 0.586], ["C", 0.4991, 0.8358, 0.5836], ["C", 0.5004, 0.3356, 0.5864], ["C", 0.6668, 0.6652, 0.5847], ["C", 0.8347, 0.0033, 0.5848], ["C", 0.6662, 0.1692, 0.5858], ["C", 0.834, 0.501, 0.5836], ["C", 0.9983, 0.8356, 0.5849], ["C", 0.0006, 0.3353, 0.5836], ["Si", 0.1664, 0.6667, 0.5428], ["Si", 0.3339, 0.0005, 0.5439], ["Si", 0.1671, 0.1672, 0.5435], ["Si", 0.3337, 0.5003, 0.544], ["Si", 0.4993, 0.834, 0.543], ["Si", 0.5, 0.3339, 0.5443], ["Si", 0.6663, 0.6654, 0.5435], ["Si", 0.834, 0.001, 0.5434], ["Si", 0.6662, 0.1671, 0.544], ["Si", 0.8331, 0.4999, 0.543], ["Si", 0.9994, 0.8337, 0.5435], ["Si", 0.0001, 0.3335, 0.5429], ["C", 0.1667, 0.5, 0.5297], ["C", 0.3333, 0.8333, 0.5297], ["C", 0.1667, 1.0, 0.5297], ["C", 0.3333, 0.3333, 0.5297], ["C", 0.5, 0.6667, 0.5297], ["C", 0.5, 0.1667, 0.5297], ["C", 0.6667, 0.5, 0.5297], ["C", 0.8333, 0.8333, 0.5297], ["C", 0.6667, 1.0, 0.5297], ["C", 0.8333, 0.3333, 0.5297], ["C", 0.0, 0.6667, 0.5297], ["C", 0.0, 0.1667, 0.5297], ["Si", 0.1667, 0.5, 0.4884], ["Si", 0.3333, 0.8333, 0.4884], ["Si", 0.1667, 1.0, 0.4884], ["Si", 0.3333, 0.3333, 0.4884], ["Si", 0.5, 0.6667, 0.4884], ["Si", 0.5, 0.1667, 0.4884], ["Si", 0.6667, 0.5, 0.4884], ["Si", 0.8333, 0.8333, 0.4884], ["Si", 0.6667, 1.0, 0.4884], ["Si", 0.8333, 0.3333, 0.4884], ["Si", 0.0, 0.6667, 0.4884], ["Si", 0.0, 0.1667, 0.4884], ["C", 0.1667, 0.6667, 0.4746], ["C", 0.3333, 0.0, 0.4746], ["C", 0.1667, 0.1667, 0.4746], ["C", 0.3333, 0.5, 0.4746], ["C", 0.5, 0.8333, 0.4746], ["C", 0.5, 0.3333, 0.4746], ["C", 0.6667, 0.6667, 0.4746], ["C", 0.8333, 0.0, 0.4746], ["C", 0.6667, 0.1667, 0.4746], ["C", 0.8333, 0.5, 0.4746], ["C", 0.0, 0.8333, 0.4746], ["C", 0.0, 0.3333, 0.4746], ["Si", 0.1667, 0.6667, 0.4334], ["Si", 0.3333, 0.0, 0.4334], ["Si", 0.1667, 0.1667, 0.4334], ["Si", 0.3333, 0.5, 0.4334], ["Si", 0.5, 0.8333, 0.4334], ["Si", 0.5, 0.3333, 0.4334], ["Si", 0.6667, 0.6667, 0.4334], ["Si", 0.8333, 0.0, 0.4334], ["Si", 0.6667, 0.1667, 0.4334], ["Si", 0.8333, 0.5, 0.4334], ["Si", 0.0, 0.8333, 0.4334], ["Si", 0.0, 0.3333, 0.4334], ["C", 1.0, 0.5, 0.4198], ["C", 0.1667, 0.8333, 0.4198], ["C", 0.0, 0.0, 0.4198], ["C", 0.1667, 0.3333, 0.4198], ["C", 0.3333, 0.6667, 0.4198], ["C", 0.3333, 0.1667, 0.4198], ["C", 0.5, 0.5, 0.4198], ["C", 0.6667, 0.8333, 0.4198], ["C", 0.5, 1.0, 0.4198], ["C", 0.6667, 0.3333, 0.4198], ["C", 0.8333, 0.6667, 0.4198], ["C", 0.8333, 0.1667, 0.4198], ["Si", 1.0, 0.5, 0.3784], ["Si", 0.1667, 0.8333, 0.3784], ["Si", 0.0, 0.0, 0.3784], ["Si", 0.1667, 0.3333, 0.3784], ["Si", 0.3333, 0.6667, 0.3784], ["Si", 0.3333, 0.1667, 0.3784], ["Si", 0.5, 0.5, 0.3784], ["Si", 0.6667, 0.8333, 0.3784], ["Si", 0.5, 1.0, 0.3784], ["Si", 0.6667, 0.3333, 0.3784], ["Si", 0.8333, 0.6667, 0.3784], ["Si", 0.8333, 0.1667, 0.3784], ["C", 0.1667, 0.6667, 0.3647], ["C", 0.3333, 0.0, 0.3647], ["C", 0.1667, 0.1667, 0.3647], ["C", 0.3333, 0.5, 0.3647], ["C", 0.5, 0.8333, 0.3647], ["C", 0.5, 0.3333, 0.3647], ["C", 0.6667, 0.6667, 0.3647], ["C", 0.8333, 0.0, 0.3647], ["C", 0.6667, 0.1667, 0.3647], ["C", 0.8333, 0.5, 0.3647], ["C", 0.0, 0.8333, 0.3647], ["C", 0.0, 0.3333, 0.3647], ["H", 0.1667, 0.6667, 0.3413], ["H", 0.3333, 0.0, 0.3413], ["H", 0.1667, 0.1667, 0.3413], ["H", 0.3333, 0.5, 0.3413], ["H", 0.5, 0.8333, 0.3413], ["H", 0.5, 0.3333, 0.3413], ["H", 0.6667, 0.6667, 0.3413], ["H", 0.8333, 0.0, 0.3413], ["H", 0.6667, 0.1667, 0.3413], ["H", 0.8333, 0.5, 0.3413], ["H", 0.0, 0.8333, 0.3413], ["H", 0.0, 0.3333, 0.3413], ["Si", 0.9996, 0.5032, 0.0009], ["Si", 0.1641, 0.8353, 0.9999], ["Si", 0.9986, 0.0036, 0.9994], ["Si", 0.1637, 0.3351, 0.0006], ["Si", 0.3308, 0.671, 0.0006], ["Si", 0.3284, 0.1705, 0.9985], ["Si", 0.4976, 0.5061, 0.9995], ["Si", 0.6633, 0.8348, 0.0006], ["Si", 0.4983, 0.0035, 0.0005], ["Si", 0.6651, 0.337, 0.0006], ["Si", 0.8333, 0.6685, 0.9995], ["Si", 0.8303, 0.168, 0.0018], ["C", 0.164, 0.6695, 0.0145], ["C", 0.3318, 0.0045, 0.0128], ["C", 0.1646, 0.1684, 0.0137], ["C", 0.3304, 0.5025, 0.0139], ["C", 0.4982, 0.8376, 0.0141], ["C", 0.4971, 0.3357, 0.0125], ["C", 0.6669, 0.6688, 0.0135], ["C", 0.8325, 0.0022, 0.0138], ["C", 0.6641, 0.1698, 0.0143], ["C", 0.8316, 0.5018, 0.0137], ["C", 0.9975, 0.8362, 0.0131], ["C", 0.9976, 0.3352, 0.014], ["Si", 0.1662, 0.6672, 0.0552], ["Si", 0.3331, 0.001, 0.0546], ["Si", 0.1666, 0.1667, 0.0549], ["Si", 0.3329, 0.5004, 0.0549], ["Si", 0.4996, 0.8342, 0.0551], ["Si", 0.4992, 0.3334, 0.0545], ["Si", 0.6669, 0.6669, 0.0548], ["Si", 0.8336, 0.0002, 0.0551], ["Si", 0.666, 0.1671, 0.0554], ["Si", 0.8329, 0.5005, 0.0551], ["Si", 0.9992, 0.8338, 0.0546], ["Si", 0.9999, 0.3338, 0.0552], ["C", 0.1667, 0.5, 0.0686], ["C", 0.3333, 0.8333, 0.0686], ["C", 0.1667, 1.0, 0.0686], ["C", 0.3333, 0.3333, 0.0686], ["C", 0.5, 0.6667, 0.0686], ["C", 0.5, 0.1667, 0.0686], ["C", 0.6667, 0.5, 0.0686], ["C", 0.8333, 0.8333, 0.0686], ["C", 0.6667, 1.0, 0.0686], ["C", 0.8333, 0.3333, 0.0686], ["C", 0.0, 0.6667, 0.0686], ["C", 0.0, 0.1667, 0.0686], ["Si", 0.1667, 0.5, 0.1099], ["Si", 0.3333, 0.8333, 0.1099], ["Si", 0.1667, 1.0, 0.1099], ["Si", 0.3333, 0.3333, 0.1099], ["Si", 0.5, 0.6667, 0.1099], ["Si", 0.5, 0.1667, 0.1099], ["Si", 0.6667, 0.5, 0.1099], ["Si", 0.8333, 0.8333, 0.1099], ["Si", 0.6667, 1.0, 0.1099], ["Si", 0.8333, 0.3333, 0.1099], ["Si", 0.0, 0.6667, 0.1099], ["Si", 0.0, 0.1667, 0.1099], ["C", 0.1667, 0.6667, 0.1237], ["C", 0.3333, 0.0, 0.1237], ["C", 0.1667, 0.1667, 0.1237], ["C", 0.3333, 0.5, 0.1237], ["C", 0.5, 0.8333, 0.1237], ["C", 0.5, 0.3333, 0.1237], ["C", 0.6667, 0.6667, 0.1237], ["C", 0.8333, 0.0, 0.1237], ["C", 0.6667, 0.1667, 0.1237], ["C", 0.8333, 0.5, 0.1237], ["C", 0.0, 0.8333, 0.1237], ["C", 0.0, 0.3333, 0.1237], ["Si", 0.1667, 0.6667, 0.1649], ["Si", 0.3333, 0.0, 0.1649], ["Si", 0.1667, 0.1667, 0.1649], ["Si", 0.3333, 0.5, 0.1649], ["Si", 0.5, 0.8333, 0.1649], ["Si", 0.5, 0.3333, 0.1649], ["Si", 0.6667, 0.6667, 0.1649], ["Si", 0.8333, 0.0, 0.1649], ["Si", 0.6667, 0.1667, 0.1649], ["Si", 0.8333, 0.5, 0.1649], ["Si", 0.0, 0.8333, 0.1649], ["Si", 0.0, 0.3333, 0.1649], ["C", 1.0, 0.5, 0.1785], ["C", 0.1667, 0.8333, 0.1785], ["C", 0.0, 0.0, 0.1785], ["C", 0.1667, 0.3333, 0.1785], ["C", 0.3333, 0.6667, 0.1785], ["C", 0.3333, 0.1667, 0.1785], ["C", 0.5, 0.5, 0.1785], ["C", 0.6667, 0.8333, 0.1785], ["C", 0.5, 1.0, 0.1785], ["C", 0.6667, 0.3333, 0.1785], ["C", 0.8333, 0.6667, 0.1785], ["C", 0.8333, 0.1667, 0.1785], ["Si", 1.0, 0.5, 0.2199], ["Si", 0.1667, 0.8333, 0.2199], ["Si", 0.0, 0.0, 0.2199], ["Si", 0.1667, 0.3333, 0.2199], ["Si", 0.3333, 0.6667, 0.2199], ["Si", 0.3333, 0.1667, 0.2199], ["Si", 0.5, 0.5, 0.2199], ["Si", 0.6667, 0.8333, 0.2199], ["Si", 0.5, 1.0, 0.2199], ["Si", 0.6667, 0.3333, 0.2199], ["Si", 0.8333, 0.6667, 0.2199], ["Si", 0.8333, 0.1667, 0.2199], ["C", 0.1667, 0.6667, 0.2337], ["C", 0.3333, 0.0, 0.2337], ["C", 0.1667, 0.1667, 0.2337], ["C", 0.3333, 0.5, 0.2337], ["C", 0.5, 0.8333, 0.2337], ["C", 0.5, 0.3333, 0.2337], ["C", 0.6667, 0.6667, 0.2337], ["C", 0.8333, 0.0, 0.2337], ["C", 0.6667, 0.1667, 0.2337], ["C", 0.8333, 0.5, 0.2337], ["C", 0.0, 0.8333, 0.2337], ["C", 0.0, 0.3333, 0.2337], ["H", 0.1667, 0.6667, 0.257], ["H", 0.3333, 0.0, 0.257], ["H", 0.1667, 0.1667, 0.257], ["H", 0.3333, 0.5, 0.257], ["H", 0.5, 0.8333, 0.257], ["H", 0.5, 0.3333, 0.257], ["H", 0.6667, 0.6667, 0.257], ["H", 0.8333, 0.0, 0.257], ["H", 0.6667, 0.1667, 0.257], ["H", 0.8333, 0.5, 0.257], ["H", 0.0, 0.8333, 0.257], ["H", 0.0, 0.3333, 0.257], ["O", 0.0056, 0.0181, 0.9631], ["O", 0.9277, 0.8707, 0.8901], ["Ta", 0.8895, 0.2368, 0.8896], ["O", 0.7728, 0.0542, 0.7335], ["O", 0.5242, 0.1756, 0.912], ["O", 0.9177, 0.1655, 0.8553], ["O", 0.5103, 0.0262, 0.9636], ["O", 0.9982, 0.5063, 0.9651], ["Ta", 0.5534, 0.1981, 0.868], ["O", 0.5335, 0.986, 0.6946], ["O", 0.2014, 0.365, 0.7508], ["O", 0.4865, 0.7851, 0.7433], ["O", 0.9908, 0.6473, 0.6828], ["Ta", 0.3292, 0.5666, 0.7439], ["O", 0.185, 0.1893, 0.8512], ["O", 0.3905, 0.6003, 0.7833], ["O", 0.5368, 0.1466, 0.7392], ["O", 0.8357, 0.6466, 0.6335], ["O", 0.3331, 0.3264, 0.6798], ["O", 0.1857, 0.064, 0.9071], ["O", 0.3256, 0.6776, 0.9658], ["O", 0.7239, 0.8059, 0.781], ["O", 0.5893, 0.5179, 0.8233], ["Ta", 0.1439, 0.1984, 0.7757], ["La", 0.7543, 0.6682, 0.8593], ["O", 0.72, 0.6431, 0.6835], ["O", 0.1629, 0.04, 0.7932], ["O", 0.8405, 0.3518, 0.9208], ["O", 0.072, 0.4034, 0.882], ["O", 0.0117, 0.0515, 0.7522], ["Ta", 0.1536, 0.177, 0.9356], ["O", 0.1442, 0.5032, 0.6775], ["O", 0.6695, 0.3354, 0.9634], ["La", 0.284, 0.9149, 0.9241], ["O", 0.5577, 0.9755, 0.7814], ["O", 0.4836, 0.693, 0.6786], ["O", 0.9816, 0.158, 0.9151], ["O", 0.28, 0.3528, 0.9163], ["O", 0.661, 0.8368, 0.9657], ["La", 0.7819, 0.8893, 0.9256], ["O", 0.9352, 0.9027, 0.8347], ["O", 0.3128, 0.177, 0.9618], ["O", 0.0191, 0.0229, 0.6343], ["O", 0.4945, 0.9962, 0.8669], ["Ta", 0.5859, 0.9988, 0.7352], ["O", 0.3127, 0.4542, 0.841], ["Ta", 0.1318, 0.7549, 0.7211], ["O", 0.7579, 0.5595, 0.9083], ["Ta", 0.5746, 0.8793, 0.6624], ["O", 0.0206, 0.1973, 0.6833], ["O", 0.9343, 0.6507, 0.8296], ["O", 0.6882, 0.362, 0.6348], ["O", 0.749, 0.2841, 0.8664], ["O", 0.8514, 0.1946, 0.6334], ["O", 0.3532, 0.2979, 0.7917], ["La", 0.386, 0.0615, 0.7831], ["O", 0.165, 0.8406, 0.9649], ["O", 0.3226, 0.6869, 0.6331], ["O", 0.8095, 0.1636, 0.9659], ["O", 0.4676, 0.1895, 0.8306], ["Ta", 0.0769, 0.9867, 0.863], ["O", 0.8444, 0.6593, 0.9633], ["O", 0.4963, 0.5126, 0.9645], ["O", 0.5049, 0.3528, 0.8723], ["O", 0.1701, 0.8782, 0.8577], ["O", 0.0756, 0.4906, 0.8265], ["Ta", 0.4188, 0.3571, 0.8307], ["O", 0.1552, 0.0346, 0.6885], ["Ta", 0.165, 0.1681, 0.661], ["O", 0.5036, 0.5104, 0.6368], ["O", 0.2826, 0.6954, 0.8563], ["Ta", 0.978, 0.3282, 0.663], ["La", 0.8986, 0.9354, 0.7083], ["O", 0.3195, 0.163, 0.6354], ["Ta", 0.8974, 0.5578, 0.9342], ["O", 0.6512, 0.8271, 0.6303], ["La", 0.9556, 0.824, 0.7854], ["Ta", 0.6718, 0.1714, 0.9408], ["Ta", 0.4712, 0.8066, 0.8701], ["La", 0.515, 0.3991, 0.9261], ["O", 0.7099, 0.0723, 0.91], ["O", 0.5487, 0.8062, 0.8298], ["O", 0.152, 0.3247, 0.965], ["Ta", 0.1071, 0.344, 0.8411], ["O", 0.1473, 0.3242, 0.6341], ["O", 0.511, 0.9932, 0.636], ["O", 0.1528, 0.8116, 0.6325], ["O", 0.2018, 0.795, 0.7996], ["O", 0.2633, 0.817, 0.6868], ["La", 0.2176, 0.5364, 0.9289], ["Ta", 0.508, 0.5218, 0.6796], ["O", 0.9677, 0.7564, 0.736], ["O", 0.842, 0.364, 0.6807], ["Ta", 0.7889, 0.5141, 0.666], ["O", 0.4497, 0.5287, 0.721], ["O", 0.0049, 0.5015, 0.6327], ["Ta", 0.1673, 0.6752, 0.658], ["O", 0.7526, 0.9622, 0.6778], ["O", 0.3899, 0.7769, 0.9084], ["O", 0.0496, 0.2424, 0.8042], ["O", 0.608, 0.7526, 0.8848], ["La", 0.4391, 0.1391, 0.6858], ["O", 0.0657, 0.6632, 0.9145], ["Ta", 0.5532, 0.7956, 0.7889], ["O", 0.2621, 0.9192, 0.7401], ["O", 0.5972, 0.3884, 0.685], ["O", 0.1798, 0.6183, 0.7364], ["Ta", 0.1272, 0.6958, 0.833]]}, "structure_after_r2scan": {"lattice_angstrom": [[9.228, 5.328, 0.0], [-9.228, 5.328, 0.0], [0.0, 0.0, 45.803]], "sites_fractional": [["Si", 0.9991, 0.4974, 0.5959], ["Si", 0.1642, 0.8294, 0.5973], ["Si", 0.0027, 0.0012, 0.5987], ["Si", 0.1644, 0.3308, 0.5982], ["Si", 0.3334, 0.6682, 0.5972], ["Si", 0.3322, 0.1638, 0.5982], ["Si", 0.5017, 0.5007, 0.6005], ["Si", 0.6663, 0.8303, 0.5954], ["Si", 0.5036, 0.997, 0.5991], ["Si", 0.6689, 0.3347, 0.5991], ["Si", 0.8343, 0.6627, 0.5976], ["Si", 0.8352, 0.1677, 0.5978], ["C", 0.1658, 0.6645, 0.5833], ["C", 0.335, 0.9977, 0.5856], ["C", 0.1683, 0.1668, 0.5842], ["C", 0.3341, 0.4995, 0.5861], ["C", 0.4996, 0.8326, 0.5834], ["C", 0.5002, 0.3328, 0.5859], ["C", 0.6675, 0.6632, 0.5845], ["C", 0.8351, 0.0002, 0.5848], ["C", 0.6667, 0.1663, 0.5853], ["C", 0.8332, 0.4973, 0.5836], ["C", 0.9992, 0.8328, 0.5848], ["C", 0.0008, 0.3324, 0.5836], ["Si", 0.1664, 0.6661, 0.5427], ["Si", 0.334, 0.9996, 0.5437], ["Si", 0.167, 0.1668, 0.5433], ["Si", 0.3337, 0.4997, 0.5439], ["Si", 0.4993, 0.8335, 0.5428], ["Si", 0.5, 0.3335, 0.544], ["Si", 0.6665, 0.6652, 0.5433], ["Si", 0.8342, 0.0004, 0.5434], ["Si", 0.6663, 0.1666, 0.5437], ["Si", 0.8329, 0.4991, 0.5429], ["Si", 0.9995, 0.8333, 0.5435], ["Si", 0.0002, 0.3331, 0.5429], ["C", 0.1667, 0.5, 0.5297], ["C", 0.3333, 0.8333, 0.5297], ["C", 0.1667, 1.0, 0.5297], ["C", 0.3333, 0.3333, 0.5297], ["C", 0.5, 0.6667, 0.5297], ["C", 0.5, 0.1667, 0.5297], ["C", 0.6667, 0.5, 0.5297], ["C", 0.8333, 0.8333, 0.5297], ["C", 0.6667, 1.0, 0.5297], ["C", 0.8333, 0.3333, 0.5297], ["C", 0.0, 0.6667, 0.5297], ["C", 0.0, 0.1667, 0.5297], ["Si", 0.1667, 0.5, 0.4884], ["Si", 0.3333, 0.8333, 0.4884], ["Si", 0.1667, 1.0, 0.4884], ["Si", 0.3333, 0.3333, 0.4884], ["Si", 0.5, 0.6667, 0.4884], ["Si", 0.5, 0.1667, 0.4884], ["Si", 0.6667, 0.5, 0.4884], ["Si", 0.8333, 0.8333, 0.4884], ["Si", 0.6667, 1.0, 0.4884], ["Si", 0.8333, 0.3333, 0.4884], ["Si", 0.0, 0.6667, 0.4884], ["Si", 0.0, 0.1667, 0.4884], ["C", 0.1667, 0.6667, 0.4746], ["C", 0.3333, 0.0, 0.4746], ["C", 0.1667, 0.1667, 0.4746], ["C", 0.3333, 0.5, 0.4746], ["C", 0.5, 0.8333, 0.4746], ["C", 0.5, 0.3333, 0.4746], ["C", 0.6667, 0.6667, 0.4746], ["C", 0.8333, 0.0, 0.4746], ["C", 0.6667, 0.1667, 0.4746], ["C", 0.8333, 0.5, 0.4746], ["C", 0.0, 0.8333, 0.4746], ["C", 0.0, 0.3333, 0.4746], ["Si", 0.1667, 0.6667, 0.4334], ["Si", 0.3333, 0.0, 0.4334], ["Si", 0.1667, 0.1667, 0.4334], ["Si", 0.3333, 0.5, 0.4334], ["Si", 0.5, 0.8333, 0.4334], ["Si", 0.5, 0.3333, 0.4334], ["Si", 0.6667, 0.6667, 0.4334], ["Si", 0.8333, 0.0, 0.4334], ["Si", 0.6667, 0.1667, 0.4334], ["Si", 0.8333, 0.5, 0.4334], ["Si", 0.0, 0.8333, 0.4334], ["Si", 0.0, 0.3333, 0.4334], ["C", 1.0, 0.5, 0.4198], ["C", 0.1667, 0.8333, 0.4198], ["C", 0.0, 0.0, 0.4198], ["C", 0.1667, 0.3333, 0.4198], ["C", 0.3333, 0.6667, 0.4198], ["C", 0.3333, 0.1667, 0.4198], ["C", 0.5, 0.5, 0.4198], ["C", 0.6667, 0.8333, 0.4198], ["C", 0.5, 1.0, 0.4198], ["C", 0.6667, 0.3333, 0.4198], ["C", 0.8333, 0.6667, 0.4198], ["C", 0.8333, 0.1667, 0.4198], ["Si", 1.0, 0.5, 0.3784], ["Si", 0.1667, 0.8333, 0.3784], ["Si", 0.0, 0.0, 0.3784], ["Si", 0.1667, 0.3333, 0.3784], ["Si", 0.3333, 0.6667, 0.3784], ["Si", 0.3333, 0.1667, 0.3784], ["Si", 0.5, 0.5, 0.3784], ["Si", 0.6667, 0.8333, 0.3784], ["Si", 0.5, 1.0, 0.3784], ["Si", 0.6667, 0.3333, 0.3784], ["Si", 0.8333, 0.6667, 0.3784], ["Si", 0.8333, 0.1667, 0.3784], ["C", 0.1667, 0.6667, 0.3647], ["C", 0.3333, 0.0, 0.3647], ["C", 0.1667, 0.1667, 0.3647], ["C", 0.3333, 0.5, 0.3647], ["C", 0.5, 0.8333, 0.3647], ["C", 0.5, 0.3333, 0.3647], ["C", 0.6667, 0.6667, 0.3647], ["C", 0.8333, 0.0, 0.3647], ["C", 0.6667, 0.1667, 0.3647], ["C", 0.8333, 0.5, 0.3647], ["C", 0.0, 0.8333, 0.3647], ["C", 0.0, 0.3333, 0.3647], ["H", 0.1667, 0.6667, 0.3413], ["H", 0.3333, 0.0, 0.3413], ["H", 0.1667, 0.1667, 0.3413], ["H", 0.3333, 0.5, 0.3413], ["H", 0.5, 0.8333, 0.3413], ["H", 0.5, 0.3333, 0.3413], ["H", 0.6667, 0.6667, 0.3413], ["H", 0.8333, 0.0, 0.3413], ["H", 0.6667, 0.1667, 0.3413], ["H", 0.8333, 0.5, 0.3413], ["H", 0.0, 0.8333, 0.3413], ["H", 0.0, 0.3333, 0.3413], ["Si", 0.0007, 0.5008, 0.0016], ["Si", 0.1644, 0.8335, 0.0005], ["Si", 0.9989, 0.0, 0.0003], ["Si", 0.1642, 0.3311, 0.001], ["Si", 0.3306, 0.6693, 0.0002], ["Si", 0.3299, 0.1677, 0.9989], ["Si", 0.5011, 0.5066, 0.9984], ["Si", 0.6657, 0.8363, 0.0002], ["Si", 0.4993, 0.0006, 0.0011], ["Si", 0.6669, 0.3343, 0.0002], ["Si", 0.8357, 0.6666, 0.0002], ["Si", 0.8336, 0.1673, 0.0027], ["C", 0.1649, 0.6679, 0.0147], ["C", 0.333, 0.0024, 0.0132], ["C", 0.1658, 0.1659, 0.0142], ["C", 0.3324, 0.501, 0.0131], ["C", 0.4988, 0.8347, 0.014], ["C", 0.4991, 0.3353, 0.012], ["C", 0.6687, 0.669, 0.0131], ["C", 0.8337, 0.001, 0.0143], ["C", 0.6654, 0.1679, 0.0145], ["C", 0.8323, 0.4993, 0.014], ["C", 0.9984, 0.8339, 0.0139], ["C", 0.0001, 0.3342, 0.0146], ["Si", 0.1664, 0.6669, 0.0552], ["Si", 0.3333, 0.0006, 0.0547], ["Si", 0.1666, 0.1662, 0.0551], ["Si", 0.3333, 0.5002, 0.0545], ["Si", 0.4996, 0.8334, 0.055], ["Si", 0.4996, 0.3336, 0.0542], ["Si", 0.6671, 0.667, 0.0545], ["Si", 0.8336, 0.9998, 0.0552], ["Si", 0.666, 0.1669, 0.0554], ["Si", 0.8328, 0.4999, 0.0551], ["Si", 0.9993, 0.8333, 0.055], ["Si", 0.0004, 0.3337, 0.0555], ["C", 0.1667, 0.5, 0.0686], ["C", 0.3333, 0.8333, 0.0686], ["C", 0.1667, 1.0, 0.0686], ["C", 0.3333, 0.3333, 0.0686], ["C", 0.5, 0.6667, 0.0686], ["C", 0.5, 0.1667, 0.0686], ["C", 0.6667, 0.5, 0.0686], ["C", 0.8333, 0.8333, 0.0686], ["C", 0.6667, 1.0, 0.0686], ["C", 0.8333, 0.3333, 0.0686], ["C", 0.0, 0.6667, 0.0686], ["C", 0.0, 0.1667, 0.0686], ["Si", 0.1667, 0.5, 0.1099], ["Si", 0.3333, 0.8333, 0.1099], ["Si", 0.1667, 1.0, 0.1099], ["Si", 0.3333, 0.3333, 0.1099], ["Si", 0.5, 0.6667, 0.1099], ["Si", 0.5, 0.1667, 0.1099], ["Si", 0.6667, 0.5, 0.1099], ["Si", 0.8333, 0.8333, 0.1099], ["Si", 0.6667, 1.0, 0.1099], ["Si", 0.8333, 0.3333, 0.1099], ["Si", 0.0, 0.6667, 0.1099], ["Si", 0.0, 0.1667, 0.1099], ["C", 0.1667, 0.6667, 0.1237], ["C", 0.3333, 0.0, 0.1237], ["C", 0.1667, 0.1667, 0.1237], ["C", 0.3333, 0.5, 0.1237], ["C", 0.5, 0.8333, 0.1237], ["C", 0.5, 0.3333, 0.1237], ["C", 0.6667, 0.6667, 0.1237], ["C", 0.8333, 0.0, 0.1237], ["C", 0.6667, 0.1667, 0.1237], ["C", 0.8333, 0.5, 0.1237], ["C", 0.0, 0.8333, 0.1237], ["C", 0.0, 0.3333, 0.1237], ["Si", 0.1667, 0.6667, 0.1649], ["Si", 0.3333, 0.0, 0.1649], ["Si", 0.1667, 0.1667, 0.1649], ["Si", 0.3333, 0.5, 0.1649], ["Si", 0.5, 0.8333, 0.1649], ["Si", 0.5, 0.3333, 0.1649], ["Si", 0.6667, 0.6667, 0.1649], ["Si", 0.8333, 0.0, 0.1649], ["Si", 0.6667, 0.1667, 0.1649], ["Si", 0.8333, 0.5, 0.1649], ["Si", 0.0, 0.8333, 0.1649], ["Si", 0.0, 0.3333, 0.1649], ["C", 1.0, 0.5, 0.1785], ["C", 0.1667, 0.8333, 0.1785], ["C", 0.0, 0.0, 0.1785], ["C", 0.1667, 0.3333, 0.1785], ["C", 0.3333, 0.6667, 0.1785], ["C", 0.3333, 0.1667, 0.1785], ["C", 0.5, 0.5, 0.1785], ["C", 0.6667, 0.8333, 0.1785], ["C", 0.5, 1.0, 0.1785], ["C", 0.6667, 0.3333, 0.1785], ["C", 0.8333, 0.6667, 0.1785], ["C", 0.8333, 0.1667, 0.1785], ["Si", 1.0, 0.5, 0.2199], ["Si", 0.1667, 0.8333, 0.2199], ["Si", 0.0, 0.0, 0.2199], ["Si", 0.1667, 0.3333, 0.2199], ["Si", 0.3333, 0.6667, 0.2199], ["Si", 0.3333, 0.1667, 0.2199], ["Si", 0.5, 0.5, 0.2199], ["Si", 0.6667, 0.8333, 0.2199], ["Si", 0.5, 1.0, 0.2199], ["Si", 0.6667, 0.3333, 0.2199], ["Si", 0.8333, 0.6667, 0.2199], ["Si", 0.8333, 0.1667, 0.2199], ["C", 0.1667, 0.6667, 0.2337], ["C", 0.3333, 0.0, 0.2337], ["C", 0.1667, 0.1667, 0.2337], ["C", 0.3333, 0.5, 0.2337], ["C", 0.5, 0.8333, 0.2337], ["C", 0.5, 0.3333, 0.2337], ["C", 0.6667, 0.6667, 0.2337], ["C", 0.8333, 0.0, 0.2337], ["C", 0.6667, 0.1667, 0.2337], ["C", 0.8333, 0.5, 0.2337], ["C", 0.0, 0.8333, 0.2337], ["C", 0.0, 0.3333, 0.2337], ["H", 0.1667, 0.6667, 0.257], ["H", 0.3333, 0.0, 0.257], ["H", 0.1667, 0.1667, 0.257], ["H", 0.3333, 0.5, 0.257], ["H", 0.5, 0.8333, 0.257], ["H", 0.5, 0.3333, 0.257], ["H", 0.6667, 0.6667, 0.257], ["H", 0.8333, 0.0, 0.257], ["H", 0.6667, 0.1667, 0.257], ["H", 0.8333, 0.5, 0.257], ["H", 0.0, 0.8333, 0.257], ["H", 0.0, 0.3333, 0.257], ["O", 0.0037, 0.0048, 0.9642], ["O", 0.9112, 0.8665, 0.8862], ["Ta", 0.8891, 0.2146, 0.8902], ["O", 0.753, 0.0093, 0.7331], ["O", 0.5229, 0.153, 0.9135], ["O", 0.9264, 0.1507, 0.8556], ["O", 0.511, 0.0181, 0.9644], ["O", 0.9978, 0.4977, 0.9658], ["Ta", 0.5572, 0.1752, 0.8704], ["O", 0.5368, 0.9804, 0.6946], ["O", 0.2118, 0.3271, 0.7482], ["O", 0.4881, 0.748, 0.7452], ["O", 0.9915, 0.6348, 0.6822], ["Ta", 0.3338, 0.5358, 0.7447], ["O", 0.1984, 0.1746, 0.8538], ["O", 0.3863, 0.5618, 0.7846], ["O", 0.5655, 0.1353, 0.7469], ["O", 0.836, 0.6402, 0.6328], ["O", 0.3435, 0.3179, 0.6778], ["O", 0.1766, 0.0366, 0.9093], ["O", 0.3213, 0.6757, 0.9652], ["O", 0.7225, 0.7598, 0.7882], ["O", 0.5861, 0.4881, 0.826], ["Ta", 0.1481, 0.1746, 0.7758], ["La", 0.7472, 0.7074, 0.8476], ["O", 0.73, 0.6429, 0.6834], ["O", 0.1861, 0.0152, 0.781], ["O", 0.8398, 0.3393, 0.9205], ["O", 0.0706, 0.3881, 0.8829], ["O", 0.9843, 0.0249, 0.7577], ["Ta", 0.146, 0.1567, 0.9366], ["O", 0.1428, 0.4935, 0.6765], ["O", 0.6749, 0.3306, 0.9631], ["La", 0.2899, 0.8951, 0.9268], ["O", 0.5581, 0.9371, 0.7838], ["O", 0.4895, 0.6857, 0.6793], ["O", 0.9838, 0.1445, 0.9158], ["O", 0.2763, 0.3332, 0.9173], ["O", 0.6682, 0.8481, 0.9652], ["La", 0.7665, 0.7961, 0.9289], ["O", 0.9723, 0.9168, 0.8312], ["O", 0.3157, 0.1702, 0.9624], ["O", 0.0235, 0.0183, 0.634], ["O", 0.5011, 0.972, 0.8682], ["Ta", 0.5696, 0.9692, 0.7367], ["O", 0.3151, 0.439, 0.8442], ["Ta", 0.1655, 0.7421, 0.7235], ["O", 0.7516, 0.5574, 0.9122], ["Ta", 0.581, 0.8723, 0.6633], ["O", 0.0234, 0.1896, 0.6834], ["O", 0.9306, 0.643, 0.83], ["O", 0.6759, 0.3451, 0.635], ["O", 0.7519, 0.2626, 0.8662], ["O", 0.8483, 0.185, 0.6332], ["O", 0.3484, 0.2694, 0.7962], ["La", 0.4116, 0.0527, 0.7873], ["O", 0.1613, 0.8371, 0.9655], ["O", 0.3244, 0.6823, 0.633], ["O", 0.8211, 0.1665, 0.9669], ["O", 0.4673, 0.1643, 0.8334], ["Ta", 0.0854, 0.975, 0.8653], ["O", 0.8482, 0.6578, 0.9639], ["O", 0.5097, 0.5197, 0.963], ["O", 0.4984, 0.3213, 0.8752], ["O", 0.1694, 0.8572, 0.8606], ["O", 0.0674, 0.4707, 0.8274], ["Ta", 0.4145, 0.3309, 0.8351], ["O", 0.1499, 0.0241, 0.6887], ["Ta", 0.1681, 0.158, 0.6616], ["O", 0.509, 0.5071, 0.6364], ["O", 0.2822, 0.6765, 0.8555], ["Ta", 0.9783, 0.3171, 0.6627], ["La", 0.9052, 0.9291, 0.7105], ["O", 0.322, 0.1546, 0.6343], ["Ta", 0.891, 0.5386, 0.9347], ["O", 0.6487, 0.8203, 0.6301], ["La", 0.9695, 0.8032, 0.786], ["Ta", 0.6786, 0.1565, 0.9418], ["Ta", 0.4656, 0.78, 0.8719], ["La", 0.507, 0.3739, 0.927], ["O", 0.7124, 0.059, 0.9112], ["O", 0.5506, 0.7689, 0.8317], ["O", 0.1504, 0.3135, 0.9654], ["Ta", 0.1108, 0.3337, 0.8424], ["O", 0.1455, 0.3167, 0.634], ["O", 0.5174, 0.9927, 0.6356], ["O", 0.154, 0.8067, 0.6326], ["O", 0.1951, 0.7729, 0.8017], ["O", 0.2669, 0.8015, 0.6869], ["La", 0.2083, 0.5129, 0.9307], ["Ta", 0.5149, 0.5147, 0.6795], ["O", 0.0116, 0.7623, 0.7367], ["O", 0.8371, 0.3495, 0.6793], ["Ta", 0.8004, 0.5174, 0.6658], ["O", 0.4589, 0.5095, 0.7205], ["O", 0.0012, 0.4947, 0.6325], ["Ta", 0.166, 0.666, 0.6572], ["O", 0.7593, 0.9518, 0.6776], ["O", 0.3785, 0.7458, 0.9089], ["O", 0.0699, 0.2324, 0.8056], ["O", 0.5995, 0.7226, 0.8866], ["La", 0.4933, 0.1578, 0.6716], ["O", 0.0585, 0.6463, 0.915], ["Ta", 0.5505, 0.7575, 0.7904], ["O", 0.321, 0.8814, 0.7428], ["O", 0.6119, 0.3917, 0.6861], ["O", 0.182, 0.5813, 0.7361], ["Ta", 0.119, 0.6755, 0.835]]}, "definitions": "The barrier for holes is the channel's valence edge less the insulator's, and that for electrons is the insulator's conduction edge less the channel's. By our own rule, the glass's valence edge passes over one filled level for every 20 anions, which in oxides usually puts it 0.2 to 0.7 eV under the highest, and with nitrogen can put it further. Its conduction edge passes over up to as many empty levels that are spread over fewer than ten atoms.", "notes_on_the_results": {"known_limit": "Against 12 measured cases on GaN and SiC, ten of this method's conduction edges were within about 0.8 eV, as often high as low. MgO's was about 3 eV too low, and that of an oxide of Al and Ti 1.5 eV too high. So a change in the barrier for electrons between insulators was no better than predicting none. "}, "run_times": ["r²SCAN and HSE06 on the channel's crystal (8 atoms): 8 s on 16 vCPUs (Intel Xeon).", "melt, quench and vibrations of the glass with PET-MAD, 6 runs (96 atoms): 793 to 2,011 s each on 4 vCPUs (AMD EPYC, Intel Xeon).", "r²SCAN relaxation of the glass in the DFT code, 6 runs (96 atoms): 142 to 574 s each on 16 vCPUs (AMD EPYC, Intel Xeon).", "levels of the glass in the DFT code, once with HSE06 and twice with dielectric-dependent PBE0, 6 runs (96 atoms): 222 to 411 s each on 16 vCPUs (AMD EPYC, Intel Xeon).", "melt and quench of the insulator on the channel with PET-MAD, 10 runs (276 atoms): 872 to 1,686 s each on 16 vCPUs (AMD EPYC, Intel Xeon).", "r²SCAN relaxation of the stack in the DFT code, 10 runs (372 atoms): 216 to 773 s each on 16 vCPUs (AMD EPYC, Intel Xeon)."]}